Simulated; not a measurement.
{"formula": "NaNb4(PO4)6", "space_group": "R-3", "property": "relaxed structure and formation energy", "method": {"name": "r²SCAN", "program": "dft", "known_error": "On oxides and halides in our tests, it missed measured formation enthalpies by 0.07 eV per atom and volumes by 1% on average. Its competing phases and elements may have used any of our builds. Put on one zero, their energies agreed within 0.13 meV per atom in nine of ten, but about one magnetic run in fifty ended in another state."}, "notes": ["The hull is built from a list of measured and predicted phases of these elements, in the same method. Most of those were relaxed by a learned potential and then loosely by DFT, which in a few left the potential's cell as it was.", "In our tests the cohesive energies of 22 transition metals missed by 0.4 eV per atom on average, and a compound carries its elements' errors in proportion.", "A label such as Nb1 counts that element's sites, in the structure's order.", "The formation energy is relative to bcc Na, bcc Nb, black P (measured enthalpies usually start from red P or else from white P, which lies higher) and O₂ molecules.", "Our list of phases has no other structure of this formula, so none was compared.", "The relaxed crystal is itself among the listed phases, one from the Materials Project.", "r²SCAN can choose the wrong magnetic order, or give one to a crystal that really has none."], "caution": "Some of these results are doubtful; see the notes after them.", "structure": {"cell": {"a": 8.791, "c": 22.03}, "sites": [["Na", "3a", 0, 0, 0], ["Nb", "6c", 0, 0, 0.1443], ["Nb", "6c", 0, 0, 0.359], ["P", "18f", 0.003, 0.2886, 0.7495], ["O", "18f", 0.0132, 0.8129, 0.1923], ["O", "18f", 0.0291, 0.1984, 0.6943], ["O", "18f", 0.0201, 0.8283, 0.9142], ["O", "18f", 0.0341, 0.2027, 0.409]], "relaxed_in": "r²SCAN", "before_relaxation": {"source": "a calculated one from the Materials Project", "space_group": "R-3", "cell": {"a": 8.882, "c": 22.336}, "sites": [["Na", "3a", 0, 0, 0], ["Nb", "6c", 0, 0, 0.1453], ["Nb", "6c", 0, 0, 0.3585], ["P", "18f", 0.0008, 0.2887, 0.7493], ["O", "18f", 0.0188, 0.8183, 0.1939], ["O", "18f", 0.02, 0.1971, 0.6936], ["O", "18f", 0.0255, 0.8305, 0.9134], ["O", "18f", 0.0258, 0.1974, 0.4105]]}}, "values": {"formation_energy_eV_per_atom": -2.577, "energy_above_hull_meV_per_atom": 13, "cohesive_energy_eV_per_atom": 5.87, "band_gap_eV": 0.13, "gap_is_direct": false, "least_direct_gap_eV": 0.19, "density_g_per_cm3": 3.26, "volume_Å3_per_atom": 14.04, "magnetic_order": "ferromagnetic", "kind_of_order_is_decided_in_this_method": true, "net_moment_μB_per_formula_unit": 3.0, "dimensions_of_bonding": 3, "is_polar": false, "nearest_neighbours_Å": {"P–O": 1.53, "Nb–O": 1.99, "Na–O": 2.48}, "neighbours": {"Na": "6 O at 2.48 Å", "Nb1": "6 O (3 at 2.01 and 3 at 2.06 Å) [NbO₆ octahedron, angles 85 to 95°]", "Nb2": "6 O (3 at 1.99 and 3 at 2.01 Å) [NbO₆ octahedron]", "P": "4 O at 1.53 Å", "O1, O2 and O4": "1 P at 1.53 Å and 1 Nb at 1.99 to 2.01 Å (P–O–Nb 152 to 158°)", "O3": "1 P at 1.53 Å, 1 Nb at 2.06 Å (P–O–Nb 144°) and 1 Na at 2.48 Å"}, "shortest_distances_of_other_pairs_Å": {"Na–Nb": 3.18}, "lowest_mixture_of_other_formulas": [{"formula": "NbO(PO4)", "space_group": "P2_1/c", "share_of_atoms": 0.72, "formation_energy_eV_per_atom": -2.694, "structure_is_from": "the Materials Project"}, {"formula": "Na2Nb2(P2O7)3", "space_group": "P6_3/m", "share_of_atoms": 0.177, "formation_energy_eV_per_atom": -2.509, "structure_is_from": "the Materials Project"}, {"formula": "NaPO3", "space_group": "P-1", "share_of_atoms": 0.086, "formation_energy_eV_per_atom": -2.407, "structure_is_from": "the Materials Project"}, {"formula": "P", "share_of_atoms": 0.017}], "energy_above_that_mixture_meV_per_atom": 13}, "notes_on_the_results": {"notes": ["DFT reaches this structure both by itself and after a learned potential has taken the relaxation's first steps. No distortion of lower symmetry was looked for, except any that an order of spins or orbitals brings, so the crystal may be unstable against one.", "Through its 6 O, Na shares faces with 2 Nb, and corners with 6 P. Through its 6 O, Nb1 shares a face with 1 Na, and corners with 6 P. Through its 6 O, Nb2 shares corners with 6 P. Through its 4 O, P shares corners with 1 Na and 4 Nb.", "A distortion to a lower symmetry strains the crystal by up to 0.5% and shifts atoms by up to 0.09 Å, which is averaged out in the structure that is given. Before that averaging, Nb2 has 6 O at 1.96 to 2.03 Å.", "The band gap is indirect, from the zone-boundary point k = (0, 0, 1.5) to a point near k = (0, 0.19, 0.02). Both edges of the gap belong to the majority spin. The least direct gap within one spin lies at a point near k = (0.33, −0.03, 0.49). Here k is in the reciprocal axes of the conventional cell.", "Without a U, the gap in r²SCAN of a compound with moments on an open d shell can be several times too narrow."]}, "run_times": {"relaxation_and_ground_state": ["The learned potential PET-MAD, first guess at the structure, which DFT may not use (35 atoms): 11 s on 4 vCPUs (AMD EPYC).", "r²SCAN single point, 36 runs: from 6 s (35 atoms, 4×4×4 k-mesh, light settings) to 2.5 min (70 atoms, 64 k-points, spin-polarised) on 16 vCPUs, summing to 37 min.", "r²SCAN relaxation, 8 runs (spin-polarised): from 21 s (35 atoms, 3×3×3 k-mesh, 6 steps) to 5.5 min (35 atoms, 108 k-points, 9 steps) on 16 vCPUs (Intel Xeon), summing to 16 min.", "r²SCAN single point (70 atoms, 32 k-points, spin-polarised, light settings): 40 s on 16 vCPUs (Intel Xeon).", "r²SCAN single point with band energies, 3 runs (35 atoms, 108 k-points, spin-polarised): from 89 s (bands at 30 k-points) to 3.9 min (bands at 114 k-points) on 16 vCPUs (Intel Xeon), summing to 7.3 min.", "Together these used 16 vCPU-hours."]}}